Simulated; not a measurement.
{"material": "amorphous B₀.₆Zn₀.₄O₀.₇₉N₀.₃₄ on Si", "family": "amorphous insulators on silicon, germanium and other cubic channels", "design": {"channel": "Si", "host": "B", "guest": "Zn", "share": 0.4, "nitrogen": 0.3}, "what": "one periodic stack of amorphous B₀.₆Zn₀.₄O₀.₇₉N₀.₃₄ and Si(001), with two interfaces", "formula": "Zn30B45N29O70Si88", "method": "A stack is periodic, with two abrupt interfaces on Si(001), and has no native oxide, interlayer, hydrogen or fixed charge. The insulator has just enough extra anions to take the electrons of the faces' cut bonds. The insulator was melted and quenched between the faces by the learned potential PET-MAD, with every mass set to 25 u, under restraints that keep the channel whole, its back bonds free of anions, the anions apart and the film unpolarised. Then r²SCAN relaxed it for up to about eight steps at one k-point, with the channel's inner planes held, and lined up the two sides by the potentials at their atoms. The insulator's edges are medians over 6 cells of the glass alone, which PET-MAD quenched and r²SCAN relaxed. They are from PBE0 with 1/ε∞ of exact exchange, in one snapshot of PET-MAD's zero-point and 300 K vibrations. The channel's edges are HSE06's at r²SCAN's lattice, with the valence edge raised as spin–orbit coupling raises r²SCAN's. The code is our DFT code, but for the channel's lattice and spin–orbit shift and the glass's ε∞, which are VASP's.", "check_against_measurements": {"summary": "This method failed its check, against internal photoemission from one group on 12 channels and photoemission from seven groups on silicon. Between channels, a change in the insulator's conduction edge over the channel's valence edge was 0.68 eV off (root mean square), where 0.5 was allowed and predicting no change gives 0.70. A change of insulator was 0.69 eV off for electrons, against 0.64, and 0.87 for holes, against 0.92. Without silica, both were about twice as far off as predicting no change. Against internal photoemission, the conduction edges of insulators other than silica lay 0.5 eV too low on silicon, on average, and 0.5 eV too high on germanium. Barriers for holes were 0.7 eV too high on average, and Al₂O₃'s and HfO₂'s on silicon 0.9 to 2.3 eV too high. Nine of the alloy channels weren't compared, SiGe among them. The channel's gap, which the barrier for electrons subtracts, is unchecked, as are the density, the permittivity and the bonds.", "properties": {}}, "caveats": ["The potential feels no long-range field, and it sets where the ions near the interface end up, and so the interface's dipole. Melting eight pairs again in r²SCAN moved their mean barriers by up to 0.7 eV, and the standard errors leave that out.", "A stack has a gap if r²SCAN gives it over 0.3 eV at its one k-point. The others are averaged in, and the mean is unsound if they are the majority.", "By our own rule, a cell is partly crystallised if its cations' strongest Bragg peak is over half a perfect crystal's. Glassy ones have 0.15 to 0.4 of it, and some lie between.", "The hybrid's gaps of these glasses can miss those of real films by about 2 eV either way. Silica's is 9.9 eV against a measured 8.9 (Afanas'ev and Stesmans, 2000)."], "this_stack": {"electron_barrier_ev": 1.576, "hole_barrier_ev": 2.72, "r2scan_gap_at_one_k_point_ev": 1.267}, "mean_of_all_stacks": {"electron_barrier_ev": 1.732, "hole_barrier_ev": 2.563, "percent_with_a_gap": 60.0}, "partly_crystallised": false, "strongest_bragg_peak_of_the_cations": 0.103, "mean_atom_of_the_channel_faces": {"bonds_to_insulator_anions": 2.0, "bonds_to_insulator_cations": 0.0, "bonds_along_the_face": 0.0, "share_with_under_four_bonds": 0.0}, "largest_force_left_ev_angstrom": 0.115, "quench_ps": 15.3, "structure_from_learned_potential": {"lattice_angstrom": [[10.88, 0.0, 0.0], [0.0, 10.88, 0.0], [0.0, 0.0, 33.946]], "sites_fractional": [["Si", 0.0236, 0.0181, 0.3998], ["Si", 0.2328, 0.223, 0.3981], ["Si", 0.0261, 0.512, 0.3993], ["Si", 0.2539, 0.7018, 0.4031], ["Si", 0.5302, 0.0188, 0.4021], ["Si", 0.7517, 0.2353, 0.3963], ["Si", 0.5294, 0.5287, 0.3962], ["Si", 0.75, 0.7309, 0.3997], ["Si", 0.13, 0.3701, 0.3592], ["Si", 0.3823, 0.1193, 0.3615], ["Si", 0.1402, 0.8659, 0.3664], ["Si", 0.3815, 0.6184, 0.356], ["Si", 0.6325, 0.3753, 0.3609], ["Si", 0.8848, 0.1201, 0.3575], ["Si", 0.6353, 0.8752, 0.3627], ["Si", 0.887, 0.6238, 0.3597], ["Si", 0.0012, 0.2525, 0.3191], ["Si", 0.2528, 0.9949, 0.3223], ["Si", 0.0087, 0.7554, 0.3219], ["Si", 0.2507, 0.4966, 0.3189], ["Si", 0.5015, 0.2519, 0.3215], ["Si", 0.7512, 0.9998, 0.3201], ["Si", 0.5041, 0.7564, 0.3208], ["Si", 0.7549, 0.502, 0.3205], ["Si", 0.125, 0.125, 0.2804], ["Si", 0.375, 0.375, 0.2804], ["Si", 0.125, 0.625, 0.2804], ["Si", 0.375, 0.875, 0.2804], ["Si", 0.625, 0.125, 0.2804], ["Si", 0.875, 0.375, 0.2804], ["Si", 0.625, 0.625, 0.2804], ["Si", 0.875, 0.875, 0.2804], ["Si", 0.0, 0.0, 0.2404], ["Si", 0.25, 0.25, 0.2404], ["Si", 0.0, 0.5, 0.2404], ["Si", 0.25, 0.75, 0.2404], ["Si", 0.5, 0.0, 0.2404], ["Si", 0.75, 0.25, 0.2404], ["Si", 0.5, 0.5, 0.2404], ["Si", 0.75, 0.75, 0.2404], ["Si", 0.125, 0.375, 0.2003], ["Si", 0.375, 0.125, 0.2003], ["Si", 0.125, 0.875, 0.2003], ["Si", 0.375, 0.625, 0.2003], ["Si", 0.625, 0.375, 0.2003], ["Si", 0.875, 0.125, 0.2003], ["Si", 0.625, 0.875, 0.2003], ["Si", 0.875, 0.625, 0.2003], ["Si", 0.0, 0.25, 0.1602], ["Si", 0.25, 0.0, 0.1602], ["Si", 0.0, 0.75, 0.1602], ["Si", 0.25, 0.5, 0.1602], ["Si", 0.5, 0.25, 0.1602], ["Si", 0.75, 0.0, 0.1602], ["Si", 0.5, 0.75, 0.1602], ["Si", 0.75, 0.5, 0.1602], ["Si", 0.125, 0.125, 0.1202], ["Si", 0.375, 0.375, 0.1202], ["Si", 0.125, 0.625, 0.1202], ["Si", 0.375, 0.875, 0.1202], ["Si", 0.625, 0.125, 0.1202], ["Si", 0.875, 0.375, 0.1202], ["Si", 0.625, 0.625, 0.1202], ["Si", 0.875, 0.875, 0.1202], ["Si", 0.9947, 0.0002, 0.0784], ["Si", 0.2566, 0.2447, 0.0813], ["Si", 0.9933, 0.5004, 0.0805], ["Si", 0.2535, 0.746, 0.0801], ["Si", 0.498, 0.0004, 0.08], ["Si", 0.7536, 0.2519, 0.0778], ["Si", 0.4996, 0.4987, 0.0797], ["Si", 0.7525, 0.7519, 0.0793], ["Si", 0.1235, 0.3681, 0.0463], ["Si", 0.3739, 0.1201, 0.0377], ["Si", 0.1232, 0.8678, 0.0417], ["Si", 0.3726, 0.6165, 0.0384], ["Si", 0.6278, 0.3817, 0.0383], ["Si", 0.8719, 0.1244, 0.0347], ["Si", 0.6271, 0.8806, 0.0406], ["Si", 0.8706, 0.6226, 0.0375], ["Si", 0.0382, 0.226, 0.0026], ["Si", 0.2285, 0.0021, 0.0001], ["Si", 0.0261, 0.7196, 0.0018], ["Si", 0.2195, 0.5008, 0.0029], ["Si", 0.5134, 0.2423, 0.0011], ["Si", 0.7135, 0.0276, 0.9956], ["Si", 0.5162, 0.7375, 0.0036], ["Si", 0.7197, 0.5328, 0.9949], ["O", 0.2953, 0.8825, 0.8071], ["N", 0.6857, 0.4304, 0.6006], ["B", 0.2843, 0.3858, 0.6335], ["N", 0.8152, 0.2827, 0.4406], ["B", 0.2436, 0.8416, 0.678], ["O", 0.3101, 0.7272, 0.9274], ["N", 0.0285, 0.3135, 0.961], ["B", 0.0248, 0.304, 0.8144], ["B", 0.0595, 0.7471, 0.5388], ["B", 0.8516, 0.4121, 0.4513], ["O", 0.1099, 0.0447, 0.5762], ["O", 0.4417, 0.2248, 0.7273], ["O", 0.2865, 0.1338, 0.604], ["Zn", 0.7776, 0.2645, 0.6817], ["Zn", 0.5879, 0.4059, 0.4831], ["O", 0.8857, 0.2186, 0.5059], ["B", 0.4503, 0.9773, 0.487], ["Zn", 0.0592, 0.7003, 0.7169], ["O", 0.9635, 0.8674, 0.7651], ["B", 0.3863, 0.3213, 0.8263], ["O", 0.7836, 0.3394, 0.9011], ["Zn", 0.9157, 0.2615, 0.9234], ["Zn", 0.8355, 0.6037, 0.6658], ["N", 0.1195, 0.8291, 0.6872], ["N", 0.6058, 0.2416, 0.6759], ["O", 0.9464, 0.0753, 0.649], ["B", 0.3203, 0.4709, 0.8797], ["B", 0.9652, 0.8478, 0.8571], ["O", 0.8491, 0.0803, 0.8554], ["B", 0.2265, 0.0367, 0.5867], ["Zn", 0.1035, 0.5037, 0.8538], ["O", 0.1359, 0.6083, 0.4137], ["O", 0.311, 0.4052, 0.8443], ["Zn", 0.1335, 0.3515, 0.4678], ["B", 0.7177, 0.5937, 0.747], ["Zn", 0.0243, 0.9775, 0.692], ["O", 0.3377, 0.7504, 0.5412], ["B", 0.4443, 0.6432, 0.4579], ["O", 0.5015, 0.2966, 0.8401], ["O", 0.1303, 0.4477, 0.5125], ["Zn", 0.645, 0.7807, 0.713], ["O", 0.1017, 0.7283, 0.9055], ["O", 0.7247, 0.5904, 0.706], ["N", 0.3908, 0.3143, 0.6289], ["Zn", 0.0522, 0.2018, 0.7411], ["O", 0.2602, 0.9221, 0.9592], ["N", 0.1537, 0.1417, 0.6972], ["O", 0.0237, 0.153, 0.8863], ["B", 0.4362, 0.217, 0.7678], ["O", 0.6395, 0.8488, 0.8956], ["O", 0.7207, 0.7105, 0.5358], ["N", 0.7559, 0.4937, 0.772], ["N", 0.8208, 0.68, 0.6168], ["B", 0.8391, 0.0508, 0.63], ["N", 0.3411, 0.7106, 0.4444], ["O", 0.4681, 0.8865, 0.8509], ["O", 0.1238, 0.127, 0.4107], ["B", 0.2158, 0.6734, 0.9069], ["B", 0.8037, 0.2072, 0.4751], ["O", 0.7201, 0.2874, 0.5437], ["B", 0.0022, 0.7822, 0.9225], ["O", 0.0606, 0.2044, 0.7994], ["Zn", 0.8618, 0.4011, 0.6162], ["B", 0.9687, 0.0635, 0.8629], ["O", 0.768, 0.492, 0.9515], ["O", 0.6141, 0.14, 0.9867], ["O", 0.303, 0.9636, 0.6798], ["O", 0.6597, 0.9871, 0.841], ["Zn", 0.1042, 0.5244, 0.6388], ["O", 0.625, 0.3444, 0.7376], ["O", 0.3038, 0.9309, 0.5805], ["O", 0.8308, 0.9678, 0.6003], ["N", 0.9773, 0.4567, 0.4449], ["N", 0.9828, 0.4108, 0.8287], ["Zn", 0.9317, 0.4924, 0.7763], ["O", 0.9487, 0.9783, 0.4376], ["Zn", 0.056, 0.4243, 0.5605], ["B", 0.3962, 0.2687, 0.4545], ["Zn", 0.0567, 0.5836, 0.4827], ["N", 0.2314, 0.5673, 0.883], ["N", 0.6683, 0.7083, 0.7611], ["B", 0.6924, 0.9094, 0.9233], ["B", 0.3111, 0.6303, 0.6549], ["N", 0.5206, 0.0204, 0.4526], ["Zn", 0.7888, 0.6806, 0.8506], ["B", 0.1465, 0.3415, 0.9441], ["O", 0.4587, 0.3196, 0.9635], ["B", 0.6953, 0.3765, 0.7712], ["O", 0.4745, 0.5207, 0.4424], ["B", 0.2357, 0.0578, 0.6899], ["B", 0.3942, 0.1868, 0.618], ["N", 0.9389, 0.7112, 0.5541], ["O", 0.2391, 0.1291, 0.8701], ["O", 0.9734, 0.7807, 0.961], ["B", 0.771, 0.0195, 0.8286], ["B", 0.1505, 0.1889, 0.8877], ["B", 0.5902, 0.1394, 0.4555], ["O", 0.759, 0.4779, 0.4683], ["Zn", 0.7075, 0.6469, 0.4806], ["Zn", 0.9453, 0.8471, 0.4728], ["O", 0.8107, 0.0023, 0.7911], ["Zn", 0.5537, 0.372, 0.6322], ["O", 0.5291, 0.6811, 0.4852], ["N", 0.331, 0.7492, 0.6636], ["B", 0.3717, 0.3873, 0.9445], ["O", 0.9327, 0.0582, 0.7355], ["O", 0.0071, 0.3788, 0.7356], ["O", 0.1408, 0.7902, 0.5672], ["B", 0.8453, 0.2656, 0.5422], ["B", 0.2634, 0.8212, 0.5626], ["O", 0.0004, 0.6585, 0.7681], ["B", 0.5839, 0.2453, 0.813], ["N", 0.287, 0.5179, 0.645], ["N", 0.5149, 0.2543, 0.4629], ["O", 0.4849, 0.8047, 0.7857], ["B", 0.6074, 0.1459, 0.6449], ["O", 0.1723, 0.2992, 0.9061], ["Zn", 0.2347, 0.9925, 0.8407], ["B", 0.5985, 0.8775, 0.8547], ["B", 0.6613, 0.39, 0.5603], ["B", 0.9031, 0.9797, 0.7652], ["Zn", 0.2549, 0.7989, 0.4862], ["B", 0.5549, 0.2671, 0.7142], ["N", 0.9332, 0.7599, 0.8292], ["Zn", 0.515, 0.7651, 0.5363], ["O", 0.3477, 0.277, 0.7897], ["O", 0.7984, 0.7541, 0.4446], ["N", 0.7008, 0.2974, 0.8054], ["O", 0.7644, 0.5392, 0.8809], ["Zn", 0.9662, 0.9685, 0.5608], ["B", 0.9207, 0.6428, 0.5909], ["Zn", 0.6879, 0.6032, 0.5843], ["O", 0.6438, 0.7661, 0.8313], ["O", 0.5598, 0.8122, 0.5913], ["O", 0.4493, 0.8212, 0.9697], ["B", 0.8331, 0.7748, 0.5377], ["N", 0.509, 0.1155, 0.6189], ["O", 0.1309, 0.1109, 0.9882], ["N", 0.7459, 0.9666, 0.9518], ["O", 0.3319, 0.9572, 0.4881], ["N", 0.8512, 0.896, 0.5218], ["O", 0.5329, 0.1614, 0.7865], ["O", 0.5291, 0.9604, 0.5216], ["O", 0.7033, 0.1296, 0.4794], ["O", 0.9232, 0.8371, 0.8959], ["O", 0.1644, 0.3474, 0.6274], ["Zn", 0.4813, 0.81, 0.6434], ["N", 0.9235, 0.341, 0.6688], ["B", 0.9754, 0.4194, 0.6989], ["O", 0.5882, 0.4581, 0.5364], ["O", 0.4012, 0.4321, 0.9081], ["O", 0.6373, 0.6305, 0.4042], ["B", 0.4149, 0.8591, 0.8151], ["Zn", 0.4956, 0.9835, 0.5816], ["O", 0.9257, 0.2914, 0.571], ["B", 0.7692, 0.4614, 0.9125], ["N", 0.2793, 0.2841, 0.4433], ["O", 0.7317, 0.1104, 0.6412], ["O", 0.0323, 0.9596, 0.8501], ["N", 0.0836, 0.7517, 0.4969], ["B", 0.9637, 0.7626, 0.7881], ["Zn", 0.7309, 0.8322, 0.6199], ["O", 0.6379, 0.1368, 0.4109], ["N", 0.2485, 0.4076, 0.962], ["Zn", 0.7883, 0.3871, 0.8436], ["Zn", 0.7035, 0.9766, 0.5116], ["B", 0.5994, 0.7564, 0.7928], ["O", 0.6305, 0.8592, 0.667], ["O", 1.0, 0.5447, 0.6891], ["Zn", 0.0605, 0.2218, 0.6514], ["N", 0.9859, 0.5312, 0.5986], ["O", 0.6156, 0.6384, 0.9854], ["B", 0.3372, 0.8241, 0.9516], ["O", 0.1254, 0.6126, 0.9886]]}, "structure_after_r2scan": {"lattice_angstrom": [[10.88, 0.0, 0.0], [0.0, 10.88, 0.0], [0.0, 0.0, 33.946]], "sites_fractional": [["Si", 0.0174, 0.0212, 0.3999], ["Si", 0.2243, 0.2271, 0.3988], ["Si", 0.0194, 0.5148, 0.3996], ["Si", 0.2446, 0.7055, 0.4023], ["Si", 0.5242, 0.0233, 0.4022], ["Si", 0.7451, 0.2382, 0.3972], ["Si", 0.5229, 0.533, 0.396], ["Si", 0.7443, 0.7327, 0.3996], ["Si", 0.1244, 0.3732, 0.3597], ["Si", 0.3762, 0.1232, 0.3621], ["Si", 0.1347, 0.8686, 0.3666], ["Si", 0.3755, 0.6221, 0.3557], ["Si", 0.6277, 0.3781, 0.3613], ["Si", 0.8794, 0.1232, 0.358], ["Si", 0.6307, 0.8784, 0.3631], ["Si", 0.8823, 0.6261, 0.3597], ["Si", 0.9994, 0.2522, 0.3191], ["Si", 0.2504, 0.9953, 0.3222], ["Si", 0.007, 0.7553, 0.3216], ["Si", 0.2488, 0.4956, 0.3188], ["Si", 0.4999, 0.2514, 0.3214], ["Si", 0.7499, 0.0002, 0.32], ["Si", 0.503, 0.7562, 0.3205], ["Si", 0.7528, 0.5019, 0.3204], ["Si", 0.125, 0.125, 0.2804], ["Si", 0.375, 0.375, 0.2804], ["Si", 0.125, 0.625, 0.2804], ["Si", 0.375, 0.875, 0.2804], ["Si", 0.625, 0.125, 0.2804], ["Si", 0.875, 0.375, 0.2804], ["Si", 0.625, 0.625, 0.2804], ["Si", 0.875, 0.875, 0.2804], ["Si", 0.0, 0.0, 0.2404], ["Si", 0.25, 0.25, 0.2404], ["Si", 0.0, 0.5, 0.2404], ["Si", 0.25, 0.75, 0.2404], ["Si", 0.5, 0.0, 0.2404], ["Si", 0.75, 0.25, 0.2404], ["Si", 0.5, 0.5, 0.2404], ["Si", 0.75, 0.75, 0.2404], ["Si", 0.125, 0.375, 0.2003], ["Si", 0.375, 0.125, 0.2003], ["Si", 0.125, 0.875, 0.2003], ["Si", 0.375, 0.625, 0.2003], ["Si", 0.625, 0.375, 0.2003], ["Si", 0.875, 0.125, 0.2003], ["Si", 0.625, 0.875, 0.2003], ["Si", 0.875, 0.625, 0.2003], ["Si", 0.0, 0.25, 0.1602], ["Si", 0.25, 0.0, 0.1602], ["Si", 0.0, 0.75, 0.1602], ["Si", 0.25, 0.5, 0.1602], ["Si", 0.5, 0.25, 0.1602], ["Si", 0.75, 0.0, 0.1602], ["Si", 0.5, 0.75, 0.1602], ["Si", 0.75, 0.5, 0.1602], ["Si", 0.125, 0.125, 0.1202], ["Si", 0.375, 0.375, 0.1202], ["Si", 0.125, 0.625, 0.1202], ["Si", 0.375, 0.875, 0.1202], ["Si", 0.625, 0.125, 0.1202], ["Si", 0.875, 0.375, 0.1202], ["Si", 0.625, 0.625, 0.1202], ["Si", 0.875, 0.875, 0.1202], ["Si", 0.9946, 0.0005, 0.0787], ["Si", 0.2563, 0.2455, 0.0817], ["Si", 0.9929, 0.5006, 0.0811], ["Si", 0.2528, 0.7465, 0.0803], ["Si", 0.4976, 0.0012, 0.0802], ["Si", 0.7522, 0.2528, 0.0784], ["Si", 0.4991, 0.4996, 0.08], ["Si", 0.7521, 0.7525, 0.0798], ["Si", 0.1226, 0.3689, 0.0473], ["Si", 0.3736, 0.1224, 0.038], ["Si", 0.1227, 0.8682, 0.0417], ["Si", 0.3717, 0.6176, 0.0387], ["Si", 0.6265, 0.3823, 0.0387], ["Si", 0.8707, 0.1257, 0.0355], ["Si", 0.6278, 0.882, 0.0413], ["Si", 0.8701, 0.6227, 0.0382], ["Si", 0.0366, 0.2269, 0.0039], ["Si", 0.2279, 0.0051, 0.0013], ["Si", 0.0251, 0.719, 0.0023], ["Si", 0.2182, 0.5018, 0.0041], ["Si", 0.5126, 0.2438, 0.0012], ["Si", 0.7127, 0.0299, 0.9965], ["Si", 0.5166, 0.7391, 0.005], ["Si", 0.7183, 0.5342, 0.9964], ["O", 0.2808, 0.8646, 0.8158], ["N", 0.6591, 0.4518, 0.5992], ["B", 0.2545, 0.3993, 0.6279], ["N", 0.8047, 0.2876, 0.4421], ["B", 0.215, 0.8533, 0.6744], ["O", 0.3127, 0.7306, 0.9298], ["N", 0.0263, 0.3149, 0.9623], ["B", 0.0137, 0.3138, 0.8136], ["B", 0.0432, 0.7555, 0.5395], ["B", 0.8419, 0.4174, 0.4521], ["O", 0.0852, 0.0486, 0.5742], ["O", 0.4188, 0.2559, 0.7273], ["O", 0.2593, 0.1443, 0.6011], ["Zn", 0.7489, 0.2845, 0.6809], ["Zn", 0.5773, 0.4137, 0.4817], ["O", 0.8684, 0.2252, 0.5088], ["B", 0.433, 0.9851, 0.4862], ["Zn", 0.0372, 0.7136, 0.7169], ["O", 0.9458, 0.8754, 0.7657], ["B", 0.3714, 0.3391, 0.8279], ["O", 0.7792, 0.344, 0.9018], ["Zn", 0.9109, 0.2687, 0.9249], ["Zn", 0.8144, 0.6174, 0.6651], ["N", 0.0927, 0.8411, 0.6855], ["N", 0.5756, 0.264, 0.6736], ["O", 0.9174, 0.0879, 0.6461], ["B", 0.3071, 0.4814, 0.8837], ["B", 0.9558, 0.8532, 0.8582], ["O", 0.8402, 0.0889, 0.8555], ["B", 0.2023, 0.0441, 0.5842], ["Zn", 0.0929, 0.5137, 0.8553], ["O", 0.1277, 0.6125, 0.414], ["O", 0.2965, 0.4197, 0.8474], ["Zn", 0.1218, 0.3568, 0.4699], ["B", 0.7035, 0.6069, 0.7473], ["Zn", 0.996, 0.9892, 0.6882], ["O", 0.3238, 0.7577, 0.5412], ["B", 0.4338, 0.6511, 0.457], ["O", 0.4858, 0.3082, 0.841], ["O", 0.1062, 0.4513, 0.5148], ["Zn", 0.6271, 0.7944, 0.7135], ["O", 0.1096, 0.7606, 0.9065], ["O", 0.7073, 0.6028, 0.7063], ["N", 0.3612, 0.3279, 0.624], ["Zn", 0.0261, 0.2118, 0.7384], ["O", 0.2634, 0.9277, 0.9603], ["N", 0.1249, 0.1545, 0.6931], ["O", 0.0166, 0.1622, 0.8856], ["B", 0.416, 0.2432, 0.7675], ["O", 0.6411, 0.8543, 0.8967], ["O", 0.7023, 0.7222, 0.5356], ["N", 0.7399, 0.5065, 0.7726], ["N", 0.801, 0.7018, 0.6173], ["B", 0.8073, 0.0692, 0.6279], ["N", 0.3297, 0.7171, 0.444], ["O", 0.462, 0.8889, 0.8548], ["O", 0.1177, 0.1293, 0.4115], ["B", 0.2127, 0.6871, 0.9094], ["B", 0.79, 0.2147, 0.4769], ["O", 0.7027, 0.3125, 0.5421], ["B", 0.0004, 0.7913, 0.9232], ["O", 0.0429, 0.2138, 0.7974], ["Zn", 0.8338, 0.4184, 0.6156], ["B", 0.9598, 0.0719, 0.863], ["O", 0.7685, 0.4937, 0.953], ["O", 0.6133, 0.1414, 0.9869], ["O", 0.2737, 0.9762, 0.6753], ["O", 0.648, 0.9978, 0.8428], ["Zn", 0.0765, 0.5439, 0.6381], ["O", 0.6155, 0.3548, 0.7362], ["O", 0.2826, 0.9405, 0.5789], ["O", 0.7941, 0.9942, 0.5962], ["N", 0.9673, 0.4618, 0.4451], ["N", 0.9732, 0.4201, 0.8292], ["Zn", 0.9168, 0.5022, 0.7772], ["O", 0.9406, 0.9839, 0.4376], ["Zn", 0.0428, 0.425, 0.5649], ["B", 0.3839, 0.2749, 0.455], ["Zn", 0.0398, 0.5886, 0.484], ["N", 0.2154, 0.5751, 0.8879], ["N", 0.6578, 0.723, 0.7616], ["B", 0.694, 0.9152, 0.9245], ["B", 0.2827, 0.6429, 0.6509], ["N", 0.51, 0.0252, 0.4529], ["Zn", 0.7795, 0.6869, 0.853], ["B", 0.1449, 0.3417, 0.9457], ["O", 0.4598, 0.3207, 0.9629], ["B", 0.6806, 0.3883, 0.7709], ["O", 0.4649, 0.5273, 0.442], ["B", 0.2078, 0.0719, 0.6851], ["B", 0.3668, 0.1993, 0.6145], ["N", 0.9203, 0.7283, 0.5543], ["O", 0.2313, 0.1292, 0.8707], ["O", 0.9695, 0.7761, 0.9613], ["B", 0.7587, 0.0298, 0.8294], ["B", 0.1449, 0.1931, 0.8881], ["B", 0.578, 0.1467, 0.4562], ["O", 0.7499, 0.4837, 0.4694], ["Zn", 0.6948, 0.6528, 0.4806], ["Zn", 0.9331, 0.8528, 0.4726], ["O", 0.7953, 0.0122, 0.7917], ["Zn", 0.523, 0.3891, 0.6281], ["O", 0.5182, 0.6922, 0.4837], ["N", 0.3033, 0.762, 0.6603], ["B", 0.3693, 0.3894, 0.9458], ["O", 0.9121, 0.0645, 0.7347], ["O", 0.9839, 0.3885, 0.735], ["O", 0.1267, 0.7903, 0.5683], ["B", 0.825, 0.2788, 0.5435], ["B", 0.2467, 0.8265, 0.5623], ["O", 0.9861, 0.6675, 0.7685], ["B", 0.5656, 0.2591, 0.8127], ["N", 0.2597, 0.5296, 0.6413], ["N", 0.5031, 0.2609, 0.4626], ["O", 0.4731, 0.81, 0.7892], ["B", 0.5784, 0.1633, 0.644], ["O", 0.1707, 0.3006, 0.9075], ["Zn", 0.2209, 0.9831, 0.8464], ["B", 0.5929, 0.8852, 0.8568], ["B", 0.6388, 0.4126, 0.5585], ["B", 0.8853, 0.9876, 0.765], ["Zn", 0.2401, 0.8047, 0.4855], ["B", 0.5332, 0.2886, 0.7128], ["N", 0.9231, 0.7665, 0.8303], ["Zn", 0.4996, 0.7733, 0.5351], ["O", 0.3319, 0.3048, 0.7905], ["O", 0.7904, 0.7571, 0.4446], ["N", 0.683, 0.3102, 0.8055], ["O", 0.7562, 0.5444, 0.8826], ["Zn", 0.9369, 0.9845, 0.5585], ["B", 0.8986, 0.66, 0.5907], ["Zn", 0.664, 0.6269, 0.5857], ["O", 0.6391, 0.7766, 0.8323], ["O", 0.5388, 0.8226, 0.5916], ["O", 0.4522, 0.8261, 0.9714], ["B", 0.8146, 0.7875, 0.5366], ["N", 0.4827, 0.1296, 0.6173], ["O", 0.128, 0.1116, 0.9892], ["N", 0.7509, 0.9699, 0.953], ["O", 0.3145, 0.9658, 0.4865], ["N", 0.8304, 0.9062, 0.5195], ["O", 0.5112, 0.1813, 0.785], ["O", 0.5086, 0.9691, 0.5217], ["O", 0.6883, 0.1388, 0.4808], ["O", 0.9159, 0.8392, 0.8971], ["O", 0.1334, 0.3623, 0.6203], ["Zn", 0.458, 0.8242, 0.6433], ["N", 0.8978, 0.3561, 0.6684], ["B", 0.9524, 0.432, 0.6985], ["O", 0.5649, 0.4765, 0.534], ["O", 0.3939, 0.4434, 0.9103], ["O", 0.6315, 0.633, 0.4048], ["B", 0.4038, 0.8553, 0.8204], ["Zn", 0.4735, 0.9957, 0.5797], ["O", 0.9006, 0.2996, 0.5741], ["B", 0.7644, 0.4654, 0.9138], ["N", 0.2665, 0.2909, 0.4442], ["O", 0.703, 0.1242, 0.6436], ["O", 0.0219, 0.9659, 0.8516], ["N", 0.0694, 0.7575, 0.4977], ["B", 0.9493, 0.7706, 0.7889], ["Zn", 0.7074, 0.8524, 0.619], ["O", 0.6304, 0.1411, 0.4118], ["N", 0.2476, 0.4047, 0.9643], ["Zn", 0.7761, 0.392, 0.8445], ["Zn", 0.6809, 0.9793, 0.5081], ["B", 0.5909, 0.7676, 0.7943], ["O", 0.6068, 0.8715, 0.6676], ["O", 0.9805, 0.5569, 0.6895], ["Zn", 0.0302, 0.2363, 0.6473], ["N", 0.958, 0.5455, 0.598], ["O", 0.6147, 0.6396, 0.9864], ["B", 0.3402, 0.8293, 0.9532], ["O", 0.1242, 0.6124, 0.9889]]}, "definitions": "The barrier for holes is the channel's valence edge less the insulator's, and that for electrons is the insulator's conduction edge less the channel's. By our own rule, the glass's valence edge passes over one filled level for every 20 anions, which in oxides usually puts it 0.2 to 0.7 eV under the highest, and with nitrogen can put it further. Its conduction edge passes over up to as many empty levels that are spread over fewer than ten atoms.", "run_times": ["r²SCAN and HSE06 on the channel's crystal in our DFT code (8 atoms): 26 s on 16 vCPUs (Intel Xeon).", "melt, quench and vibrations of the glass with PET-MAD, 6 runs (145 atoms): 1,490 to 4,319 s each on 4 vCPUs (AMD EPYC, Intel Xeon).", "r²SCAN relaxation of the glass in our DFT code, 6 runs (145 atoms): 373 to 1,605 s each on 16 vCPUs (AMD EPYC, Intel Xeon).", "levels of the glass in our DFT code, once with HSE06 and twice with dielectric-dependent PBE0, 6 runs (145 atoms): 395 to 650 s each on 16 vCPUs (AMD EPYC, Intel Xeon).", "melt and quench of the insulator on the channel with PET-MAD, 10 runs (262 atoms): 1,441 to 2,461 s each on 16 vCPUs (AMD EPYC).", "r²SCAN relaxation of the stack in our DFT code, 10 runs (262 atoms): 162 to 548 s each on 16 vCPUs (AMD EPYC, Intel Xeon)."]}